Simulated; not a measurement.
{"material": "amorphous Sn₄₆In₃₉Ga₁₅ oxide", "family": "amorphous oxide semiconductors", "design": {"base": "Sn", "second": "Ga", "second_percent": 15, "third": "In", "third_percent": 39, "fourth": null, "fourth_percent": 0}, "nominal_atomic_percent": {"Ga": 5.49, "In": 14.29, "O": 63.37, "Sn": 16.85}, "method": "One cell of this glass, which learned potentials quenched from the melt and DFT then relaxed. One cell's values scatter about the glass's. Springs kept the hot anions from pairing. So fast a quench leaves more disorder than a real glass has, and the composition may really crystallise or unmix. VASP then calculated the cells in r²SCAN+rVV10 at one k-point, without spin. A cell counts as relaxed if no force is over 0.15 eV/Å. A learned potential proposes how the ions follow a strain or a field, and directions in which it slides are pinned. That can leave one cell's modulus a fifth too high. The moduli are Voigt's averages, an upper bound. Neighbours are counted within 1.32 times the cation's usual distance to its three nearest anions, and their means are over the cations. The mean bond length averages each kind of bond's median. The formation energy is from the elements' crystals and molecules, whose runs had their own cutoff and k-meshes, with no correction. The electrons' responses are plain r²SCAN's. ε∞ is from our DFT code, by perturbation theory on a 3×3×3 mesh, with the cells as VASP had relaxed them. The ions' part of κ is VASP's, with Born charges from a finite field at one k-point. The spectrum is VASP's, of independent electrons on a 3×3×3 mesh, with the empty bands raised by HSE06's shift. Tauc's line is fitted where α is 30,000 to 200,000 per cm, and no gap is given where it ends well below the cells' lowest transitions. The index is at 633 nm, from our DFT code's ε∞, with that spectrum's dispersion.", "check_against_measurements": {"summary": "Against measurements on dense films and bulk glasses of oxides and oxynitrides, this method's mean error, and its root-mean-square error in a change, were: density 1% low and 5% (45 cases); Young's modulus 18% low and 21% (29 cases); index 1% high and 3% (34 cases); dielectric constant κ 3% low and 37% (76 cases); Tauc gap 13% low and 23% (31 cases, and 1 with no value). Over amorphous materials of all sorts, they were 1% high and 2% for 50 bond lengths, and 1% high and 13% for 53 coordination numbers. No formation energy or thermal conductivity was compared. Those cases had ε∞ from VASP's finite field at one k-point, so the index and κ with our DFT code's ε∞ haven't been compared with measurements.", "properties": {"density": {"bar": "met", "least_change_taken_as_resolved": "12%"}, "Young's modulus": {"bar": "missed, with an error in a change of 21% (23% among films), against a bar of 11% and 64% for predicting no change", "least_change_taken_as_resolved": "26%"}, "refractive index": {"bar": "missed, with an error in a change of 4.1% among films, against a bar of 3.5% and 19% for predicting no change", "least_change_taken_as_resolved": "7%"}, "dielectric constant κ": {"bar": "missed, with an error in a change of 37% (45% among films), against a bar of 15% and 90% for predicting no change", "least_change_taken_as_resolved": "57%"}, "mean bond length": {"bar": "missed, with an error in a change of 2.7% among films, against a bar of 2% and 22% for predicting no change", "least_change_taken_as_resolved": "4%"}, "mean coordination number": {"bar": "missed, with an error in a change of 13% (15% among films), against a bar of 10% and 69% for predicting no change", "least_change_taken_as_resolved": "17%"}}}, "atoms_in_the_cell": {"Ga": 6, "In": 14, "O": 64, "Sn": 17}, "density_g_per_cm3": 6.672, "youngs_modulus_gpa": 124.7, "mean_coordination": 5.676, "mean_bond_length_angstrom": 2.082, "formation_energy_ev_per_atom": -1.801, "static_dielectric_constant": 16.784, "refractive_index": 2.16, "bulk_modulus_gpa": 114.326, "shear_modulus_gpa": 47.299, "electronic_dielectric_constant": 4.399, "hse06_gap_between_levels_at_gamma_ev": 2.164, "failures": [], "structure_from_the_learned_potential": {"cubic_cell_side_angstrom": 10.831, "positions_angstrom": {"Ga": [[10.432, 8.274, 2.633], [6.586, 10.168, 10.772], [7.803, 10.097, 4.302], [3.164, 1.47, 10.754], [9.028, 1.858, 9.068], [7.711, 6.986, 4.436]], "In": [[3.846, 3.39, 6.879], [4.305, 4.659, 0.94], [7.025, 7.173, 1.18], [2.396, 7.148, 3.068], [8.612, 5.034, 6.54], [10.153, 10.496, 6.471], [0.861, 3.164, 0.957], [7.665, 2.743, 1.434], [0.395, 6.796, 5.974], [6.669, 1.506, 6.249], [2.258, 1.005, 5.141], [4.013, 6.728, 6.157], [4.824, 9.368, 4.699], [9.688, 5.175, 2.813]], "O": [[9.216, 9.621, 3.115], [10.605, 9.722, 8.729], [2.079, 10.74, 7.901], [3.018, 8.392, 1.449], [8.461, 7.987, 8.533], [6.895, 5.49, 5.221], [2.84, 5.201, 2.402], [9.361, 6.406, 5.104], [10.693, 9.005, 0.868], [8.307, 9.554, 0.281], [1.807, 3.086, 5.78], [2.995, 3.062, 0.872], [6.106, 10.765, 3.607], [6.78, 8.495, 4.448], [5.968, 9.806, 9.044], [0.504, 4.938, 10.457], [3.943, 0.542, 1.418], [5.887, 3.032, 7.489], [5.845, 5.616, 2.19], [8.381, 6.901, 2.705], [3.29, 6.142, 10.42], [5.844, 6.857, 10.273], [9.861, 0.985, 10.473], [9.869, 3.443, 8.733], [2.12, 3.971, 8.155], [3.872, 1.277, 6.477], [0.346, 3.537, 3.233], [7.882, 3.153, 10.194], [0.6, 8.81, 6.293], [4.12, 7.482, 4.255], [0.746, 7.487, 9.356], [3.601, 9.06, 6.526], [8.377, 0.941, 5.129], [1.826, 5.927, 4.828], [1.231, 9.0, 3.256], [9.554, 3.915, 1.082], [8.174, 3.755, 3.419], [3.365, 10.625, 3.802], [5.647, 3.034, 2.131], [5.706, 8.874, 0.961], [8.837, 1.374, 2.445], [0.684, 0.805, 1.926], [3.499, 8.852, 9.086], [6.569, 1.144, 0.24], [5.898, 10.358, 6.523], [5.969, 7.294, 7.275], [7.556, 1.176, 8.266], [8.877, 6.606, 0.039], [3.048, 2.318, 3.605], [7.853, 5.203, 8.446], [8.457, 9.413, 6.102], [5.394, 4.12, 10.003], [9.658, 3.339, 5.858], [2.153, 10.593, 10.711], [4.185, 4.584, 4.963], [0.209, 0.844, 4.93], [4.336, 5.302, 7.635], [0.279, 6.607, 2.628], [4.341, 1.284, 9.275], [5.802, 2.448, 4.615], [10.563, 1.348, 7.747], [10.645, 5.375, 7.365], [2.21, 6.81, 7.396], [1.489, 2.189, 9.983]], "Sn": [[2.23, 10.243, 1.946], [1.758, 8.715, 7.959], [0.401, 3.364, 7.241], [4.162, 7.991, 10.717], [1.783, 5.71, 9.131], [4.779, 1.378, 3.065], [9.685, 2.211, 4.147], [5.983, 4.317, 3.841], [5.937, 5.685, 8.677], [0.774, 0.477, 9.413], [9.292, 4.813, 10.058], [4.206, 10.531, 7.872], [6.128, 2.314, 9.4], [9.743, 8.306, 9.988], [2.328, 4.139, 4.025], [9.711, 10.751, 1.394], [7.084, 8.948, 7.54]]}}, "structure_relaxed_by_dft": {"cubic_cell_side_angstrom": 10.804, "positions_angstrom": {"Ga": [[10.384, 8.231, 2.622], [6.562, 10.155, 10.749], [7.776, 10.075, 4.281], [3.159, 1.466, 10.727], [9.005, 1.84, 9.038], [7.7, 6.974, 4.427]], "In": [[3.847, 3.381, 6.869], [4.297, 4.649, 0.944], [7.024, 7.184, 1.186], [2.373, 7.125, 3.061], [8.578, 5.01, 6.536], [10.118, 10.461, 6.454], [0.855, 3.14, 0.95], [7.633, 2.742, 1.44], [0.397, 6.777, 5.956], [6.647, 1.504, 6.23], [2.254, 0.977, 5.152], [4.017, 6.684, 6.128], [4.806, 9.34, 4.679], [9.668, 5.158, 2.82]], "O": [[9.186, 9.61, 3.099], [10.552, 9.713, 8.702], [2.076, 10.731, 7.868], [3.014, 8.371, 1.458], [8.437, 7.967, 8.514], [6.867, 5.484, 5.226], [2.856, 5.183, 2.404], [9.347, 6.37, 5.085], [10.671, 8.984, 0.865], [8.29, 9.544, 0.27], [1.8, 3.059, 5.767], [2.981, 3.053, 0.891], [6.094, 10.748, 3.581], [6.742, 8.468, 4.409], [5.945, 9.774, 9.02], [0.504, 4.924, 10.43], [3.943, 0.521, 1.408], [5.908, 3.059, 7.466], [5.872, 5.613, 2.187], [8.405, 6.92, 2.693], [3.282, 6.134, 10.393], [5.834, 6.849, 10.259], [9.848, 0.996, 10.46], [9.829, 3.44, 8.704], [2.118, 3.962, 8.132], [3.898, 1.276, 6.467], [0.342, 3.516, 3.231], [7.858, 3.143, 10.172], [0.596, 8.791, 6.276], [4.091, 7.461, 4.239], [0.746, 7.484, 9.322], [3.579, 9.049, 6.505], [8.357, 0.94, 5.123], [1.813, 5.891, 4.813], [1.208, 8.98, 3.258], [9.522, 3.911, 1.085], [8.137, 3.755, 3.424], [3.347, 10.588, 3.794], [5.612, 3.041, 2.114], [5.685, 8.864, 0.978], [8.814, 1.38, 2.442], [0.684, 0.818, 1.921], [3.489, 8.845, 9.072], [6.529, 1.156, 0.26], [5.889, 10.323, 6.49], [5.951, 7.271, 7.253], [7.523, 1.142, 8.248], [8.851, 6.6, 0.038], [3.04, 2.292, 3.608], [7.833, 5.199, 8.444], [8.436, 9.359, 6.069], [5.37, 4.11, 9.985], [9.637, 3.335, 5.838], [2.137, 10.555, 10.689], [4.184, 4.565, 4.956], [0.207, 0.828, 4.919], [4.31, 5.286, 7.641], [0.298, 6.57, 2.584], [4.34, 1.283, 9.244], [5.796, 2.439, 4.593], [10.536, 1.345, 7.718], [10.62, 5.369, 7.363], [2.215, 6.794, 7.366], [1.491, 2.191, 9.936]], "Sn": [[2.218, 10.214, 1.951], [1.773, 8.699, 7.921], [0.401, 3.355, 7.227], [4.15, 7.977, 10.698], [1.778, 5.702, 9.103], [4.769, 1.373, 3.047], [9.669, 2.197, 4.14], [5.978, 4.31, 3.834], [5.919, 5.678, 8.664], [0.774, 0.476, 9.385], [9.265, 4.805, 10.038], [4.209, 10.504, 7.85], [6.116, 2.319, 9.376], [9.726, 8.29, 9.962], [2.321, 4.11, 4.012], [9.691, 10.731, 1.393], [7.066, 8.921, 7.514]]}}, "run_times": ["r²SCAN response to a field in our DFT code, 4 runs (101 atoms): 29 to 32 s each on one H100."]}